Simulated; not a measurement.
{"formula": "CsPbTaO4", "space_group": "P2_1/m", "property": "relaxed structure and formation energy", "method": {"name": "r²SCAN+rVV10", "program": "dft"}, "notes": ["A learned potential took the relaxation's first steps, and DFT finished it. No distortion of lower symmetry was looked for, except any that an order of spins or orbitals brings, so the crystal may be unstable against one.", "The values with spin–orbit coupling rest on a further run, with no atom moved. All the others leave it out. In our tests on four compounds of Pb, formation energies lay 0.12 eV per atom below measured enthalpies on average without the coupling, and 0.03 below with it.", "The hull is built from a list of measured and predicted phases of these elements, in the same method. Most of those were relaxed by a learned potential and then loosely by DFT, which in a few left the potential's cell as it was.", "In our tests the cohesive energies of 22 transition metals missed by 0.4 eV per atom on average, and a compound carries its elements' errors in proportion.", "Without spin–orbit coupling, which lowers free atoms of Tl, Pb, Bi and Po, the cohesive energy is too high.", "A label such as O1 counts that element's sites, in the structure's order.", "The formation energy is relative to bcc Cs, fcc Pb, bcc Ta and O₂ molecules.", "Our list of phases has no other structure of this formula, so none was compared.", "In a wide-gap oxide of Ti, V, Nb, Ta, Mo or W, the gap in r²SCAN+rVV10 is typically 0 to 15% below the measured edge of absorption, by our tests.", "With spin–orbit coupling a gap in r²SCAN+rVV10 is usually too narrow, so it needn't be nearer the real one than the gap without."], "caution": "Some of these results are doubtful; see the notes after them.", "values": {"formation_energy_eV_per_atom": -2.314, "energy_above_hull_meV_per_atom": 126, "cohesive_energy_eV_per_atom": 5.69, "band_gap_eV": 3.63, "gap_is_direct": false, "least_direct_gap_eV": 3.7, "density_g_per_cm3": 6.71, "volume_Å3_per_atom": 20.69, "magnetic_order": "none", "formation_energy_with_spin_orbit_eV_per_atom": -2.276, "band_gap_with_spin_orbit_eV": 3.46, "least_direct_gap_with_spin_orbit_eV": 3.54, "dimensions_of_bonding": 3, "is_polar": false, "nearest_neighbours_Å": {"Ta–O": 1.8, "Pb–O": 2.24, "Cs–O": 2.98}, "neighbours": {"Cs": "10 O (8 at 2.98 to 3.30 and 2 at 3.72 Å)", "Pb": "3 O (2 at 2.24 and 1 at 2.27 Å) [PbO₃ trigonal pyramid]", "Ta": "4 O (1 at 1.80, 1 at 1.87 and 2 at 1.88 Å) [TaO₄ tetrahedron, angles 106 to 112°]", "O1": "1 Ta at 1.80 Å and 3 Cs (1 at 2.98 and 2 at 3.27 Å)", "O2": "1 Ta at 1.87 Å, 1 Pb at 2.27 Å (Ta–O–Pb 108°) and 1 Cs at 3.11 Å", "O3": "1 Ta at 1.88 Å, 1 Pb at 2.24 Å (Ta–O–Pb 118°) and 3 Cs (1 at 3.28, 1 at 3.30 and 1 at 3.72 Å)"}, "shortest_distances_of_other_pairs_Å": {"Pb–Ta": 3.37, "Cs–Ta": 3.81, "Cs–Cs": 3.89, "Pb–Pb": 3.91, "Cs–Pb": 3.91}, "lowest_mixture_of_other_formulas": [{"formula": "Cs2PbTa2O7", "space_group": "Imm2", "share_of_atoms": 0.857, "formation_energy_eV_per_atom": -2.635, "structure_is_by_analogy": true}, {"formula": "PbO", "space_group": "P4/nmm", "share_of_atoms": 0.143, "formation_energy_eV_per_atom": -1.271, "structure_is_from": "the Materials Project"}], "energy_above_that_mixture_meV_per_atom": 126}, "structure": {"cell": {"a": 5.807, "b": 6.291, "c": 8.853, "beta": 116.41}, "sites": [["Cs", "2e", 0.0958, 0.25, 0.4115], ["Pb", "2e", 0.3759, 0.25, 0.0729], ["Ta", "2e", 0.7484, 0.25, 0.7968], ["O", "2e", 0.9641, 0.25, 0.7007], ["O", "2e", 0.9595, 0.25, 0.0297], ["O", "4f", 0.4543, 0.5033, 0.2667]], "relaxed_in": "r²SCAN+rVV10", "before_relaxation": {"source": "a calculated one from the Alexandria database", "space_group": "P2_1/m", "cell": {"a": 7.031, "b": 6.49, "c": 8.252, "beta": 111.31}, "sites": [["Cs", "2e", 0.2062, 0.25, 0.471], ["Pb", "2e", 0.3027, 0.25, 0.0216], ["Ta", "2e", 0.7829, 0.25, 0.8175], ["O", "2e", 0.9168, 0.25, 0.6645], ["O", "2e", 0.9855, 0.25, 0.0421], ["O", "4f", 0.3851, 0.5132, 0.217]]}}, "notes_on_the_results": {"notes": ["The crystal's relaxation moved far from the starting structure.", "Through its 3 O, Pb shares corners with 3 Ta. Through its 4 O, Ta shares corners with 3 Pb. That count leaves out Cs.", "No moments survive from a start with parallel spins.", "The band gap is indirect, from the zone-boundary point k = (0.5, 0, 0) to a point near k = (0.5, 0.23, −0.5). The least direct gap lies at a point near k = (0.5, 0.22, −0.5). Here k is in the reciprocal axes of the conventional cell."], "on_the_method": {"known_error": "On compounds with a large volume per atom in our tests, it missed measured formation enthalpies by 0.06 eV per atom and volumes by 1.7% on average. Its competing phases and elements may have used any of our builds. Put on one zero, their energies agreed within 0.13 meV per atom in nine of ten, but about one magnetic run in fifty ended in another state."}}, "run_times": {"relaxation_and_ground_state": ["The learned potential PET-MAD, first guess at the structure, which DFT may not use (14 atoms): 13 s on 4 vCPUs (Intel Xeon).", "r²SCAN+rVV10 single point, 2 runs (14 atoms): 18 s (30 k-points, spin-polarised) and 25 s (24 k-points) on 4 vCPUs (Intel Xeon).", "r²SCAN+rVV10 single point (14 atoms, 150 k-points): 9 s on 16 vCPUs (Intel Xeon).", "r²SCAN+rVV10 relaxation, 2 runs (14 atoms): 7 s (36 k-points, 2 steps) and 28 s (30 k-points, 16 steps) on 16 vCPUs (Intel Xeon).", "r²SCAN+rVV10 single point with band energies, 2 runs (14 atoms, 36 k-points): 9 s (bands at 30 k-points) and 13 s (bands at 100 k-points) on 16 vCPUs (Intel Xeon).", "r²SCAN+rVV10 single point with band energies (14 atoms, 36 k-points, bands at 15 k-points): 14 s on 4 vCPUs (Intel Xeon).", "r²SCAN+rVV10+SOC single point with band energies, 2 runs (14 atoms, 24 k-points): 11 s (with a search for the band edges over many further k-points) and 13 s (bands at 15 k-points) on 16 vCPUs (Intel Xeon).", "Together these used 29 vCPU-minutes."]}}